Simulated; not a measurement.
{"formula": "LiSrBiS3", "space_group": "P2_1/m", "property": "band gap", "method": {"name": "HSE06, without phonons or spin–orbit coupling, but for the values that name the coupling", "program": "dft", "known_error": "In our tests on 56 compounds of Tl, Pb or Bi, HSE06 without spin–orbit coupling missed the measured gap by 0.5 eV on average, and was usually too wide."}, "notes": ["HSE06's band edges were sought on its k-mesh, at points where the ground state's bands lie at or near their edges, and where its own levels pointed to a narrower gap. So a place that symmetry doesn't fix is usually taken from those bands, and is only rough.", "The change that spin–orbit coupling makes to the gap is from HSE06 made self-consistent with it.", "In our tests on 16 gaps under 4 eV, HSE06 with the coupling was 0.2 eV narrower than measured on average, and it can be 1 eV narrower in an ionic crystal.", "Coordinates of k are in the reciprocal axes of the conventional cell."], "values": {"band_gap_eV": 2.54, "gap_type": "indirect", "valence_top_at": "near k = (0.46, 0, 0.12)", "conduction_bottom_at": "zone-boundary point k = (0.5, 0, −0.5)", "least_direct_gap_eV": 2.6, "least_direct_gap_at": "near k = (0.53, 0, −0.2)", "band_gap_with_spin_orbit_eV": 1.88, "least_direct_gap_with_spin_orbit_eV": 1.92}, "structure": {"cell": {"a": 8.477, "b": 4.042, "c": 8.686, "beta": 103.11}, "sites": [["Li", "2e", 0.087, 0.25, 0.0884], ["Sr", "2e", 0.187, 0.25, 0.7351], ["Bi", "2e", 0.6688, 0.25, 0.6674], ["S", "2e", 0.1082, 0.25, 0.37], ["S", "2e", 0.5683, 0.25, 0.3308], ["S", "2e", 0.7994, 0.25, 0.9937]], "relaxed_in": "r²SCAN", "starting_structure": "a calculated one from the Alexandria database"}, "ground_state": {"method": "r²SCAN", "program": "dft", "energy_above_hull_meV_per_atom": 34, "band_gap_eV": 2.21, "band_gap_with_spin_orbit_eV": 1.56, "magnetic_order": "none"}, "notes_on_the_results": {"notes": ["At their nearest, the two edges' k-points lie 0.29 Å⁻¹ apart."]}, "run_times": {"this_property": ["HSE06 single point with band energies, 2 runs (12 atoms): 12 s (12 k-points, bands at 2 k-points) and 45 s (48 k-points, bands at 6 k-points) on 16 vCPUs (Intel Xeon).", "HSE06+SOC single point with band energies (12 atoms, 12 k-points, bands at 2 k-points): 70 s on 16 vCPUs (Intel Xeon).", "Together these used 34 vCPU-minutes."]}}